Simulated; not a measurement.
{"formula": "Mn3Nb(PO4)4", "space_group": "P1", "property": "surface energy and band edges", "of": {"face": "(1 0 1)", "terminations": ["2 O, with O at 0.75 Å beneath it as cut", "O, with O at 0.15 Å and O at 0.50 Å beneath it as cut"]}, "method": {"name": "r²SCAN+U (U = 1.7 eV on Mn) on a slab, with HSE06 for the band edges that are marked so", "program": "dft", "known_error": "Magnets with a gap are untested, and on ten faces of other crystals ionisation energies were on average 0.8 eV too low in r²SCAN and 0.4 eV off in HSE06, and up to 1.7 and 1.1 too low. No slab in those tests had a U."}, "notes": ["The slab was started in the crystal's magnetic order, and no other was tried at the face.", "The moments are sizes, for each element's outermost atoms, however deep those lie. Each is within a sphere whose radius is about 0.4 of its atom's shortest bond, so a change in that bond at the face changes the value by that alone.", "The cut breaks 6.0 Mn–O (2.03 to 2.39 Å) and 3.0 Nb–O (2.07 Å) bonds per nm², for the two new faces together.", "The slab's two sides differ, so its energy and stress are their means, and any pair of numbers is in the order of the terminations.", "The slab is bare and stoichiometric. A learned potential (PET-OMat) chose its cut and starting positions, from which r²SCAN+U relaxed it, with its middle held. A reconstruction may have been missed.", "The remaining notes are on the crystal's structure and ground state.", "In our tests on oxides, the gap in r²SCAN with a U missed measured ones by 0.5 eV on average, and was about as often too wide as too narrow.", "r²SCAN+U can choose the wrong magnetic order, or give one to a crystal that really has none."], "caution": "Some of these results are doubtful; see the notes after them.", "structure": {"cell": {"a": 4.954, "b": 6.01, "c": 9.939, "alpha": 89.54, "beta": 88.68, "gamma": 89.56}, "sites": [["Mn", "1a", 0, 0, 0], ["Mn", "1a", 0.1394, 0.4854, 0.4407], ["Mn", "1a", 0.503, 0.4877, 0.947], ["Nb", "1a", 0.6326, 0.9805, 0.5071], ["P", "1a", 0.2264, 0.9862, 0.3189], ["P", "1a", 0.4768, 0.9753, 0.8244], ["P", "1a", 0.646, 0.4791, 0.6388], ["P", "1a", 0.9529, 0.4956, 0.1236], ["O", "1a", 0.2454, 0.9928, 0.1717], ["O", "1a", 0.2611, 0.4816, 0.0937], ["O", "1a", 0.3306, 0.176, 0.8851], ["O", "1a", 0.3362, 0.7682, 0.8848], ["O", "1a", 0.3493, 0.4816, 0.6138], ["O", "1a", 0.3779, 0.177, 0.3942], ["O", "1a", 0.3822, 0.79, 0.3907], ["O", "1a", 0.4153, 0.9756, 0.6646], ["O", "1a", 0.7264, 0.4797, 0.7839], ["O", "1a", 0.7779, 0.9769, 0.827], ["O", "1a", 0.7854, 0.2731, 0.5641], ["O", "1a", 0.7871, 0.6825, 0.5614], ["O", "1a", 0.8, 0.3051, 0.0514], ["O", "1a", 0.8178, 0.7048, 0.0668], ["O", "1a", 0.9228, 0.475, 0.2764], ["O", "1a", 0.9339, 0.9815, 0.3764]], "relaxed_in": "r²SCAN+U (U = 1.7 eV on Mn)", "starting_structure": "a calculated one from the Materials Project", "slab": {"atoms": 240, "thickness_A": 22.4, "surface_cell": {"a": 12.02, "b": 12.52, "gamma": 61.5}}}, "values": {"mean_surface_energy_J_per_m2": 0.6, "ionisation_energy_eV": [7.12, 6.97], "electron_affinity_eV": [6.56, 6.41], "ionisation_energy_hse06_eV": [7.75, 7.79], "electron_affinity_hse06_eV": [6.01, 6.05], "mean_tensile_surface_stress_averaged_over_directions_N_per_m": -0.4, "outer_atoms_move_out_from_slab_middle_A": [{"O": {"least": -0.28, "greatest": 0.01}}, {"O": -0.1}], "moment_within_spheres_of_topmost_atoms_μB": [{"Mn": 4.0}, {"Mn": 4.0}], "their_moment_within_spheres_in_the_crystal_μB": [{"Mn": 4.05}, {"Mn": 4.16}]}, "ground_state": {"method": "r²SCAN+U", "program": "dft", "energy_above_hull_meV_per_atom": 69, "magnetic_order": "antiferromagnetic"}, "notes_on_the_results": {"notes": ["Relaxing moves Mn atoms by up to 1.4 Å, so the values are of a face that has rearranged, and may no longer end as it was cut.", "In HSE06 the crystal and the slab may have their open shells in different states, so its band edges are less sure.", "In the slab's middle, the orbitals that have a U started from the crystal's own filling. Near its faces they went on from a thinner slab's, which had started from that too. The free atoms were slightly shaken. Some or all of the outer Mn ions ended in another filling than the crystal's. The outer ions' other fillings weren't searched, and one may lie lower.", "The remaining notes are on the crystal's structure and ground state.", "The crystal's relaxation began in space group Pm with 24 atoms in the primitive cell, and didn't keep that symmetry."]}, "run_times": {"this_property": ["The learned potential PET-OMat, first guess at the structure, which DFT may not use (48 atoms): 20 s on 4 vCPUs (AMD EPYC).", "The learned potential PET-OMat, screening and relaxations of candidate slabs, 10 runs: from 8 s (at most 96 atoms) to 11 min (at most 200 atoms, 7 faces) on 16 vCPUs, summing to 49 min.", "r²SCAN+U single point, 27 runs (spin-polarised): from 53 s (48 atoms, 72 k-points) to 46 min (240 atoms, 9 k-points, cell with vacuum) on 16 vCPUs, summing to 6.0 h.", "r²SCAN+U single point, 6 runs (spin-polarised, cell with vacuum): from 17 min (144 atoms, 30 k-points) to 75 min (240 atoms, 30 k-points) on 32 vCPUs (Intel Xeon), summing to 3.8 h.", "r²SCAN+U relaxation in a fixed cell, 7 runs (spin-polarised): from 6.6 min (48 atoms, 72 k-points, 8 steps) to 36 min (240 atoms, 4 k-points, cell with vacuum, 11 steps) on 16 vCPUs (Intel Xeon), summing to 2.1 h.", "r²SCAN+U single point with band energies, 4 runs (spin-polarised): from 36 s (48 atoms, 40 k-points, bands at 1 k-point) to 35 min (240 atoms, 9 k-points, bands at 14 k-points, cell with vacuum) on 16 vCPUs, summing to 68 min.", "HSE06 single point with band energies (48 atoms, 18 k-points, bands at 1 k-point, spin-polarised): 1.9 min on 32 vCPUs (Intel Xeon).", "HSE06 single point, 2 runs (spin-polarised, cell with vacuum): 2.7 h (96 atoms, 6 k-points) and 4.4 h (144 atoms, 4 k-points) on 32 vCPUs (Intel Xeon).", "Together these used 510 vCPU-hours.", "These runs were for 8 cuts of its faces together."]}}